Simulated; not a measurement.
{"formula": "V7Sb3O24", "space_group": "P1", "property": "band gap", "method": {"name": "HSE06, without phonons or spin–orbit coupling, but for the values that name the coupling", "program": "dft", "known_error": "In our tests on seven magnetic oxides of Ti or V, HSE06's gap was 0.9 to 2.2 eV wider than the measured one."}, "notes": ["The least direct gap is taken within one spin.", "HSE06 can hold up moments and open a false gap in a compound that is really a metal, as many with one d electron or a mixed valence are.", "That is with the moments along c, and is only an estimate, since a magnet's band edges may be other states in the two methods.", "Coordinates of k are in the reciprocal axes of the conventional cell.", "The remaining notes are on the crystal's structure and ground state.", "r²SCAN+U can choose the wrong magnetic order, or give one to a crystal that really has none.", "With a U, an order of the d orbitals can distort a crystal far more than it really does."], "caution": "The crystal's structure or ground state is in some doubt; see the notes after the results.", "values": {"band_gap_eV": 2.32, "gap_type": "between opposite spins", "valence_top_at": "zone-boundary point k = (0.5, 0.5, 0.5)", "conduction_bottom_at": "zone-boundary point k = (0, 0, 0.5)", "least_direct_gap_eV": 2.34, "least_direct_gap_at": "zone-boundary point k = (0.5, 0.5, 0.5)", "band_gap_with_spin_orbit_eV": 2.32, "sizes_of_the_largest_moments_within_atomic_spheres_μB": {"V": 1.43}}, "structure": {"cell": {"a": 8.894, "b": 8.896, "c": 9.32, "alpha": 61.58, "beta": 90, "gamma": 60.03}, "sites": [["V", "1a", 0, 0, 0], ["V", "1a", 0.0648, 0.4327, 0.4952], ["V", "1a", 0.2759, 0.4327, 0.0006], ["V", "1a", 0.5012, 0.7108, 0.4987], ["V", "1a", 0.5666, 0.7093, 0.0001], ["V", "1a", 0.7797, 0.9967, 0.4966], ["V", "1a", 0.8892, 0.4972, 0.823], ["Sb", "1a", 0.1735, 0.9327, 0.6699], ["Sb", "1a", 0.3852, 0.5041, 0.3125], ["Sb", "1a", 0.6765, 0.9245, 0.1826], ["O", "1a", 0.0234, 0.4229, 0.6701], ["O", "1a", 0.0377, 0.0123, 0.8153], ["O", "1a", 0.1171, 0.3966, 0.9686], ["O", "1a", 0.1344, 0.202, 0.5176], ["O", "1a", 0.2035, 0.8094, 0.1673], ["O", "1a", 0.2305, 0.6518, 0.8162], ["O", "1a", 0.2317, 0.4831, 0.4609], ["O", "1a", 0.2566, 0.4726, 0.1667], ["O", "1a", 0.2922, 0.8471, 0.521], ["O", "1a", 0.3975, 0.8481, 0.8112], ["O", "1a", 0.4908, 0.2252, 0.0446], ["O", "1a", 0.5147, 0.537, 0.4542], ["O", "1a", 0.5254, 0.8918, 0.3347], ["O", "1a", 0.5397, 0.5273, 0.1625], ["O", "1a", 0.5545, 0.8831, 0.0446], ["O", "1a", 0.5628, 0.201, 0.4546], ["O", "1a", 0.6659, 0.5812, 0.6777], ["O", "1a", 0.763, 0.5806, 0.9742], ["O", "1a", 0.7952, 0.9648, 0.3269], ["O", "1a", 0.8259, 0.7811, 0.6721], ["O", "1a", 0.8317, 0.9541, 0.0368], ["O", "1a", 0.8646, 0.6237, 0.3246], ["O", "1a", 0.9338, 0.2245, 0.9723], ["O", "1a", 0.9401, 0.0419, 0.5242]], "relaxed_in": "r²SCAN+U (U = 1 eV on V)", "starting_structure": "a guess, made by putting other elements into another crystal's structure, and relaxing or resizing it with learned potentials"}, "ground_state": {"method": "r²SCAN+U", "program": "dft", "energy_above_hull_meV_per_atom": 0, "band_gap_eV": 1.17, "band_gap_with_spin_orbit_eV": 1.17, "magnetic_order": "ferromagnetic", "kind_of_order_is_decided_in_this_method": false}, "notes_on_the_results": {"notes": ["The valence top is in the majority spin, and the conduction bottom in the other.", "Spin–orbit coupling doesn't change the gap in r²SCAN+U on this structure, and so is taken not to change HSE06's.", "The remaining notes are on the crystal's structure and ground state.", "The crystal's structure is within 0.1 Å of space group R3.", "The crystal's relaxation began in space group R3 with 34 atoms in the primitive cell, and didn't keep that symmetry.", "The magnetic order is undecided, since the lowest states are too close to rank with confidence. The spins lie 8.9 Å or more apart and hardly couple, so they would be paramagnetic at all but the lowest temperatures.", "The gap depends on the order: in r²SCAN+U and on the same k-points, another state, with opposed spins and no net moment, has a gap that is 0.06 eV wider."]}, "run_times": {"this_property": ["HSE06 single point with band energies (34 atoms, 3×3×3 k-mesh, bands at 11 k-points, spin-polarised): 6.7 min on 32 vCPUs (AMD EPYC)."]}}